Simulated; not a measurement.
{"series": "Pt (in place of Ni) paired with another guest in NiSi", "what_changes": "the other guest", "about": "These values are gathered from the members' own records, and the series may have further members that aren't given here. A pair of members is compared in the methods that have both. The methods disagree on it if two put it in opposite orders, each by more than any stated margin, and it's otherwise too close to tell if one is within that margin. Signs are counted likewise. A percentage is null where the mean size is within the margin. Agreement between methods doesn't show that they're right.", "quantities": [{"quantity": "the greatest binding energy among the forms calculated, positive where the two attract, in eV", "methods_and_checks": ["Plane-wave PAW DFT in VASP 6.6.1, at 0 K and with no zero-point energy, in one periodic supercell of the ideal crystal. The learned potential PET-MAD proposed starts, and r²SCAN relaxed them. PBEsol and RPBE are single points on those structures, scaled to each one's own volume, and might themselves prefer others. All three share r²SCAN's corrections for a denser k-mesh and for elastic images. Against five measured pairs of substitutional metals in Cu and Ag, r²SCAN's mean error is 0.03 eV (29%), and it missed our mark on their differences, so close members may be out of order. It binds six measured pairs with interstitial guests in Nb and Ta 8 to 80% too weakly, which met our mark for two interstitials, and missed it for an interstitial with a substitutional guest. Compounds haven't been checked. In three tests in Al and Cu, a larger cell moved r²SCAN's values by 0.001 to 0.08 eV (2 to 60%)."], "members": [{"member": "C (off-centre in a vacancy of Ni)", "note": "r²SCAN's are 3.28 Å apart. Its own record lists doubts.", "r²SCAN": 0.303, "PBEsol": 0.254, "RPBE": 0.26}, {"member": "H (between the sites)", "note": "r²SCAN's are 3.38 Å apart.", "r²SCAN": 0.026, "PBEsol": 0.019, "RPBE": 0.025}, {"member": "N (off-centre in a vacancy of Ni)", "note": "r²SCAN's are 3.44 Å apart. Its own record lists doubts.", "r²SCAN": 0.357, "PBEsol": 0.324, "RPBE": 0.309}, {"member": "O (off-centre in a vacancy of Ni)", "note": "r²SCAN's are 3.42 Å apart. Its own record lists doubts.", "r²SCAN": 0.152, "PBEsol": 0.128, "RPBE": 0.126}, {"member": "Pt (in place of Ni)", "note": "r²SCAN's are 3.41 Å apart.", "r²SCAN": -0.005, "PBEsol": 0.002, "RPBE": 0.003}], "agreement": {"margin": 0.02, "all methods": {"on_each_member's_sign": {"agree": 3, "disagree": 0, "too_close_to_tell": 2}, "on_each_pair's_order": {"agree": 9, "disagree": 0, "too_close_to_tell": 1}}, "PBEsol against r²SCAN": {"on_each_member's_sign": {"agree": 3, "disagree": 0, "too_close_to_tell": 2}, "on_each_pair's_order": {"agree": 9, "disagree": 0, "too_close_to_tell": 1}, "mean_difference": -0.0212, "mean_absolute_difference_as_percent_of_the_mean_size": 14.2, "mean_absolute_difference_in_changes_between_members_as_percent_of_their_mean_size": 13.8}, "RPBE against r²SCAN": {"on_each_member's_sign": {"agree": 4, "disagree": 0, "too_close_to_tell": 1}, "on_each_pair's_order": {"agree": 10, "disagree": 0}, "mean_difference": -0.022, "mean_absolute_difference_as_percent_of_the_mean_size": 14.9, "mean_absolute_difference_in_changes_between_members_as_percent_of_their_mean_size": 15.4}}}, {"quantity": "the binding energy of the closest form calculated (r²SCAN's lowest of any within 0.15 Å of the least distance), positive where the two attract, in eV", "methods_and_checks": ["Plane-wave PAW DFT in VASP 6.6.1, at 0 K and with no zero-point energy, in one periodic supercell of the ideal crystal. The learned potential PET-MAD proposed starts, and r²SCAN relaxed them. PBEsol and RPBE are single points on those structures, scaled to each one's own volume, and might themselves prefer others. All three share r²SCAN's corrections for a denser k-mesh and for elastic images. Against five measured pairs of substitutional metals in Cu and Ag, r²SCAN's mean error is 0.03 eV (29%), and it missed our mark on their differences, so close members may be out of order. It binds six measured pairs with interstitial guests in Nb and Ta 8 to 80% too weakly, which met our mark for two interstitials, and missed it for an interstitial with a substitutional guest. Compounds haven't been checked. In three tests in Al and Cu, a larger cell moved r²SCAN's values by 0.001 to 0.08 eV (2 to 60%)."], "members": [{"member": "C (off-centre in a vacancy of Ni)", "note": "r²SCAN's are 3.28 Å apart. Its own record lists doubts.", "r²SCAN": 0.303, "PBEsol": 0.254, "RPBE": 0.26}, {"member": "H (between the sites)", "note": "r²SCAN's are 2.16 Å apart.", "r²SCAN": -0.171, "PBEsol": -0.168, "RPBE": -0.155}, {"member": "N (off-centre in a vacancy of Ni)", "note": "r²SCAN's are 3.27 Å apart. Its own record lists doubts.", "r²SCAN": -0.111, "PBEsol": -0.1, "RPBE": -0.071}, {"member": "O (off-centre in a vacancy of Ni)", "note": "r²SCAN's are 2.84 Å apart. Its own record lists doubts.", "r²SCAN": 0.099, "PBEsol": 0.078, "RPBE": 0.087}, {"member": "Pt (in place of Ni)", "note": "r²SCAN's are 2.82 Å apart.", "r²SCAN": -0.028, "PBEsol": -0.031, "RPBE": -0.023}], "agreement": {"margin": 0.02, "all methods": {"on_each_member's_sign": {"agree": 5, "disagree": 0}, "on_each_pair's_order": {"agree": 10, "disagree": 0}}, "PBEsol against r²SCAN": {"on_each_member's_sign": {"agree": 5, "disagree": 0}, "on_each_pair's_order": {"agree": 10, "disagree": 0}, "mean_difference": -0.0118, "mean_absolute_difference_as_percent_of_the_mean_size": 12.2, "mean_absolute_difference_in_changes_between_members_as_percent_of_their_mean_size": 12.4}, "RPBE against r²SCAN": {"on_each_member's_sign": {"agree": 5, "disagree": 0}, "on_each_pair's_order": {"agree": 10, "disagree": 0}, "mean_difference": 0.0012, "mean_absolute_difference_as_percent_of_the_mean_size": 16.3, "mean_absolute_difference_in_changes_between_members_as_percent_of_their_mean_size": 16.8}}}]}